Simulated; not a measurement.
{"formula": "Te2SeO7", "space_group": "Pmn2_1", "property": "one free layer's structure and bands, and the energy to peel it off the crystal", "method": {"name": "r²SCAN+rVV10, with HSE06 for the gap that is marked so", "program": "dft", "known_error": "In our tests its exfoliation energies lay within the wide scatter of measurements for three crystals and 35% under the one measurement for a fourth, the gaps of 11 monolayers were on average a fifth narrower than tunnelling spectra give on a substrate (which itself narrows them), and the ionisation energies of three dichalcogenides were within 0.15 eV of the usual values on a substrate, so that with the narrow gaps their affinities came out 0.4 to 0.6 eV too large, while wide-gap BN's ionisation energy was 1.5 eV too small. Those tests were all without HSE06."}, "notes": ["X lies along the layer's a, and Y along its b.", "The layer's other figures leave out spin–orbit coupling.", "The shortest contact between the crystal's layers is Te–O.", "The layer was relaxed with about 14 Å of vacuum between its images, keeping its symmetry, and wasn't tested for distortions or unstable vibrations. Its cell is converged to about 0.3% by its stress, with any steps made between relaxations in fixed cells.", "The space group and the ground state are the bulk crystal's, as are the sizes of the errors in the later notes, though their warnings about the method hold for the layer too.", "The remaining notes are on the crystal's structure and ground state.", "The gap in r²SCAN+rVV10 is typically 20 to 30% too narrow, by our tests."], "caution": "Some of these results are doubtful; see the notes after them.", "values": {"exfoliation_energy_meV_per_Å2": 42.4, "exfoliation_energy_meV_per_atom": 87, "exfoliation_energy_without_relaxing_the_layer_meV_per_Å2": 57.1, "layer_band_gap_eV": 3.73, "layer_gap_is_direct": false, "layer_least_direct_gap_eV": 3.95, "layer_valence_top_at": "Γ", "layer_conduction_bottom_at": "a point 0.8 of the way from Γ to X", "layer_band_gap_hse06_eV": 4.58, "layer_band_gap_with_spin_orbit_eV": 3.69, "layer_ionisation_energy_eV": 8.49, "layer_electron_affinity_eV": 4.76, "layer_magnetic_order": "none", "layer_thickness_between_outermost_nuclei_Å": 9.52, "layer_strain_when_freed_percent": {"least": -1.9, "greatest": -0.6}, "layer_spacing_in_the_crystal_Å": 7.37, "shortest_contact_between_layers_Å": 2.81}, "structure": {"free_layer": {"layer_group_in_its_standard_setting": "pm2_1n", "cell": {"a": 4.737, "b": 8.418, "gamma": 90.0}, "columns": ["element", "x", "y", "height_Å"], "atoms": [["Te", 0.0401, 0.2042, -1.271], ["Te", 0.0401, 0.7958, -1.271], ["Te", 0.5401, 0.2958, 1.271], ["Te", 0.5401, 0.7042, 1.271], ["Se", 0.5846, 0.0, -3.347], ["Se", 0.0846, 0.5, 3.347], ["O", 0.4326, 0.0, -4.759], ["O", 0.7833, 0.1612, -3.075], ["O", 0.7833, 0.8388, -3.075], ["O", 0.3482, 0.0, -2.059], ["O", 0.8919, 0.0, -0.734], ["O", 0.7069, 0.3004, -0.565], ["O", 0.7069, 0.6996, -0.565], ["O", 0.2069, 0.1996, 0.565], ["O", 0.2069, 0.8004, 0.565], ["O", 0.3919, 0.5, 0.734], ["O", 0.8482, 0.5, 2.059], ["O", 0.2833, 0.3388, 3.075], ["O", 0.2833, 0.6612, 3.075], ["O", 0.9326, 0.5, 4.759]], "relaxed_in": "r²SCAN+rVV10"}, "bulk_crystal": {"cell": {"a": 8.577, "b": 7.371, "c": 4.768}, "sites": [["Te", "4b", 0.2062, 0.1709, 0], ["Se", "2a", 0, 0.4595, 0.4315], ["O", "2a", 0, 0.103, 0.1293], ["O", "2a", 0, 0.3027, 0.6792], ["O", "2a", 0, 0.6649, 0.5561], ["O", "4b", 0.1588, 0.431, 0.2363], ["O", "4b", 0.2147, 0.9165, 0.8469]], "relaxed_in": "r²SCAN+rVV10", "starting_structure": "a calculated one from the Open Quantum Materials Database"}}, "ground_state": {"method": "r²SCAN+rVV10", "program": "dft", "energy_above_hull_meV_per_atom": 37, "magnetic_order": "none"}, "notes_on_the_results": {"notes": ["Where the edges lie is less sure than the gap, since other valleys may come close.", "In HSE06, by the DFT code, at the same positions and without spin–orbit coupling, the layer's gap is 4.58 eV, indirect by 0.26 eV. The crystal's gap in HSE06 is 4.55 eV.", "In the DFT code's r²SCAN+rVV10, the layer's gap is 3.69 eV with spin–orbit coupling and 3.73 eV without."]}, "run_times": {"this_property": ["r²SCAN+rVV10 single point, 4 runs (20 atoms): from 19 s (60 k-points) to 29 s (15 k-points, cell with vacuum) on 4 vCPUs (AMD EPYC), summing to 96 s.", "r²SCAN+rVV10 single point, 2 runs (20 atoms, 60 k-points): 6 to 7 s each on 16 vCPUs (AMD EPYC).", "r²SCAN+rVV10 relaxation in a fixed cell, 4 runs (20 atoms, 15 k-points, cell with vacuum): from 13 s (8 steps) to 20 s (7 steps) on 16 vCPUs (AMD EPYC), summing to 69 s.", "r²SCAN+rVV10 single point with band energies, 4 runs (20 atoms, 15 k-points, cell with vacuum): from 22 s (bands at 22 k-points) to 33 s (bands at 42 k-points) on 16 vCPUs (AMD EPYC), summing to 1.8 min.", "HSE06 single point with band energies (20 atoms, 8 k-points, bands at 2 k-points, cell with vacuum): 34 s on 32 vCPUs (AMD EPYC).", "HSE06 single point with band energies (20 atoms, 24 k-points, bands at 4 k-points): 37 s on 16 vCPUs (AMD EPYC).", "r²SCAN+rVV10+SOC single point with band energies (20 atoms, 15 k-points, bands at 15 k-points, cell with vacuum): 51 s on 16 vCPUs (AMD EPYC).", "Together these used 99 vCPU-minutes."]}}